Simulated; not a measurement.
{"formula": "LiSmS2", "space_group": "R-3m", "property": "effective masses", "method": {"name": "r²SCAN without spin–orbit coupling or phonons, as the bare bands' conductivity masses, averaged over each edge's carriers at 300 K", "program": "Our DFT code and BoltzTraP2 26.3.1", "known_error": "We have no test with 4f electrons in the core, and in our tests against HSE06 with spin–orbit coupling, r²SCAN's mean masses were 8% off for the electrons of 12 semiconductors and 13% off for the holes of nine, which were mostly too light."}, "notes": ["A carrier's mass is the harmonic mean over directions.", "The distance to the next band is the least at one k-point, among the states within 0.1 eV of the edge.", "Real 4f levels, which are left out, can lie within the gap, and then take the place of a band edge.", "Coordinates of k are in the reciprocal axes of the conventional cell.", "The remaining notes are on the crystal's structure and ground state.", "Sm is calculated as trivalent, with its 4f electrons held in the core, so their moment and levels are left out. Its PAW file is pslibrary's, regenerated with an added f projector that was set by agreement with VASP.", "Sm's empty 4f level may really lie below the conduction band, and narrow the gap.", "The gap in r²SCAN is usually too narrow, unless a real 4f level lies inside it."], "caution": "The crystal's structure or ground state is in some doubt; see the notes after the results.", "structure": {"cell": {"a": 3.998, "c": 18.612}, "sites": [["Li", "3a", 0, 0, 0], ["Sm", "3b", 0, 0, 0.5], ["S", "6c", 0, 0, 0.2512]], "relaxed_in": "r²SCAN", "starting_structure": "a calculated one from the Materials Project"}, "values": {"electron_mass_mₑ": 0.47, "electron_masses_by_direction_mₑ": {"in the ab plane": 0.45, "along c": 0.53}, "electron_density_of_states_mass_mₑ": 1.2, "effective_density_of_conduction_states_at_300_K_per_cm3": 3.2e+19, "conduction_bottom_at": "zone-boundary point k = (0, 0.5, 1)", "distance_to_the_next_conduction_band_eV": 3.11, "hole_mass_mₑ": 0.96, "hole_masses_by_direction_mₑ": {"in the ab plane": 2.3, "along c": 0.44}, "hole_density_of_states_mass_mₑ": 2.3, "effective_density_of_valence_states_at_300_K_per_cm3": 8.5e+19, "valence_top_at": "Γ", "distance_to_the_next_valence_band_eV": 0.14}, "ground_state": {"method": "r²SCAN", "program": "our DFT code", "energy_above_hull_meV_per_atom": 0, "magnetic_order_without_4f_moments": "none"}, "notes_on_the_results": {"notes": ["The remaining notes are on the crystal's structure and ground state.", "Only estimates put some other structures of this formula higher, so one may still be lower. They rest partly on a stored DFT result in VASP's r²SCAN, shifted by a fit to the scale of our DFT code's r²SCAN, and partly on a structure that a learned potential relaxed, and DFT didn't."]}, "run_times": {"this_property": ["Our DFT code, r²SCAN single point with band energies, 5 runs (4 atoms, 108 k-points): from 9 s (bands at 88 k-points) to 11 s (bands at 320 k-points) on 4 vCPUs (Intel Xeon), summing to 50 s.", "BoltzTraP2, band interpolation and Boltzmann transport (4 atoms, 4 bands, 566 irreducible k-points): 6 s on 4 vCPUs (AMD EPYC).", "Together these used 3.7 vCPU-minutes."]}}